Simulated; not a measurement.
{"formula": "Ba3In4Sn7", "space_group": "C2/m", "property": "Bader charges", "method": {"name": "r²SCAN, with Bader's analysis of the density", "program": "our DFT code", "known_error": "In our tests on over 100 crystals, our DFT code's and VASP's mean charges of an element differed by 0.01 e in the median, and by about 0.3 e at most, in perchlorates, where our DFT code's match a calculation with all the electrons."}, "notes": ["Sites are numbered by element in the order of the structure's list, and are given only where an element's atoms differ by 0.05 e or more.", "A Bader charge is not an oxidation state: in a salt it's usually smaller, and in an alloy it also counts how the atoms share the space.", "Our own script averages the atoms' charges, and gives any maximum of the density on a bond between two like atoms of a non-metal or metalloid to those atoms.", "Electrons between the atoms, as in an electride, count as an atom's unless the density has a maximum there.", "The values leave out spin–orbit coupling.", "The remaining notes are on the crystal's structure and ground state.", "r²SCAN puts grey tin, the reference for Sn, about 0.1 eV per atom too far below white tin, the metal (against the real difference in Mehl et al., arXiv:2010.07168). So a metal's formation energy can be about 0.1 eV too high for each Sn atom, as our fit to measured intermetallics also finds, with a wide scatter. That changes its energy above the hull only where elemental Sn is a competing phase."], "values": {"mean_charges_e": {"Ba": 1.24, "In": -0.14, "Sn": -0.45}, "charges_of_unlike_sites_e": {"Sn1": -0.16, "Sn2": -0.52, "Sn3": -0.58, "Sn4": -0.4}, "mean_basin_volumes_Å3": {"Ba": 29.2, "In": 28.8, "Sn": 33.5}}, "structure": {"cell": {"a": 19.12, "b": 5.074, "c": 10.997, "beta": 124.97}, "sites": [["Ba", "2a", 0, 0, 0], ["Ba", "4i", 0.3196, 0, 0.319], ["In", "4i", 0.1437, 0, 0.4184], ["In", "4i", 0.328, 0, 0.9644], ["Sn", "2c", 0, 0, 0.5], ["Sn", "4i", 0.1405, 0, 0.8696], ["Sn", "4i", 0.3304, 0, 0.7], ["Sn", "4i", 0.5003, 0, 0.2762]], "relaxed_in": "r²SCAN", "starting_structure": "a calculated one from the Alexandria database"}, "ground_state": {"method": "r²SCAN", "program": "our DFT code", "energy_above_hull_meV_per_atom": 73, "magnetic_order": "none"}, "run_times": {"this_property": ["Our DFT code, r²SCAN single point with Bader charges (14 atoms, 240 k-points): 21 s on 16 vCPUs (AMD EPYC)."]}}